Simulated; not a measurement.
{"fragment": "H", "formula": "H", "covered_by": "O*, 15 in the cell, or 12.1 a nm²", "face": "tetragonal MoSi₂(112)", "about": "Part of a network of reactions for the thermal atomic layer deposition of MoSi2 on itself. The slab was cut from the crystal at rev-vdW-DF2's lattice (a = 3.215, c = 7.867 Å), and is 8.3 Å thick, with its lowest 57% of atoms held and Si outermost. In rev-vdW-DF2 it had the lowest surface energy of 19 endings of 9 low-index faces that aren't polar, each in its smallest cell, at chemical potentials midway between those of the film's equilibria with its two neighbouring solids. In rev-vdW-DF2's tests of this slab with Cl, CO and an adatom, a finer k-mesh than the energies' moved an energy of adsorption by up to 0.02 eV (1.8%), a wider cell (where the site was the same) by 0.03 eV (2.3%), and more held layers by 0.09 eV (7.4%), where the percentages are of those energies' mean size. Its outer atoms shift off their symmetric places, in patterns that lie within 0.02 eV a cell of one another. The film is taken to be this form of the crystal, though it may grow in another, or be amorphous.", "method": "Plane-wave PAW DFT in our DFT code. rev-vdW-DF2 made the structures and vibrations, from starts that learned potentials proposed, and r²SCAN+rVV10, optB88-vdW and RPBE are single points on those structures. optB88-vdW is close kin to rev-vdW-DF2, so their agreement shows little. RPBE has no dispersion, so it binds large fragments too weakly, to the slab and to each other. A star marks what is adsorbed. Energies are electronic, with no zero-point energy unless they say so. PET-MAD ran with D3 dispersion. The slab is Mo24Si60, with its lowest 48 atoms held, in a cell of 1.24 nm² by 22.5 Å, with a dipole correction. Its k-mesh is 2×2 shifted for structures and 3×3 for energies, which are extrapolated from a Gaussian smearing of 0.2 eV. Each energy had a search for lower electronic states. rev-vdW-DF2's also tested for a magnet, and the other methods have spin only where it found one. In a bond or a structure the slab's atoms are marked (s) and the layer's (l), and z is from the slab's highest atom under the layer alone. Atoms count as bonded within 1.22 times the sum of their covalent radii plus 0.1 Å, and hollows of different stacking aren't told apart. Wavenumbers are with the slab held still, so by the reduced mass the stretch of a bond to one of its atoms is too low, by up to about half where that atom is much the lighter. The layer is held still too, so the stretch of a heavy atom's bond to one of its light atoms can be several times too low. The layer's copies are spectators, and whatever the equation names is added to them. Every structure has that same count, which stay whole on the slab but are arranged anew, and its energy is taken against the layer alone, as its own search arranged it, which needn't be the lowest way. What is added can squeeze the spectators into the rest of a small cell, which can cost more than on a wide face at this coverage. Only a metal atom that is added, bare or in a complex, may bond to spectators, and not if one of its ligands is their like. Any other bond to one counts as another species, and so as another step. Whether such a layer would form, or last at a process's temperature, isn't tested here.", "the_layer_alone_in_rev-vdW-DF2": {"copies_by_their_bonds": {"O to 2 Si": 9, "O to 1 Mo and 2 Si": 6}, "it_rebuilds_the_face": "It moves atoms of the slab by up to about 1.5 Å."}, "known_errors": ["Against 9 binding energies of H, O and small molecules on Ru, Rh and Ir, derived from measurements, the mean absolute error was 0.33 eV (29% of the mean size) in rev-vdW-DF2, 0.49 (43%) in r²SCAN+rVV10, 0.33 (29%) in optB88-vdW and 0.29 (25%) in RPBE. In rev-vdW-DF2, all of them were too strong. RPBE's error is mostly that of NH₃ and two alkanes, which it binds too weakly or not at all. In rev-vdW-DF2, 7 differences between them of over 0.2 eV (0.61 on average) were 25% off, and 100% had the right sign. So rev-vdW-DF2 missed our pass mark (0.2 eV and 25%, with differences under 50% off and 85% right in sign). Trends between faces are barely tested. No measured case had a halogen, a precursor or a large ligand, or was on Mo or a compound.", "That check is of clean faces. Among spectators only two values were checked, water's binding among O on Ru and CO's barrier to burning among O on Rh (with 0.44 of a layer, against the measured 0.5), and the mean absolute error was 0.18 eV (20% of the mean size) in rev-vdW-DF2, 0.33 (37%) in r²SCAN+rVV10, 0.18 (21%) in optB88-vdW and 0.27 (30%) in RPBE. These are too few for a pass.", "A lower arrangement may exist. A fragment that is no step's reactant has seldom had such a start.", "Of 161 random states and tops on covered faces, a search twice as long from another seed found one lower by over 0.1 eV for 29 (18%), by 1.12 eV at most, and only a higher one for 25. It found one for 1 of the 2 that had none.", "In 14 random cases with no spin in the narrower cells, VASP's r²SCAN+rVV10 gave the saddles' heights over their two ends within 0.008 eV of this program's on average (1.0% of their mean size), and 0.04 eV at worst."], "search": "The learned potential PET-MAD relaxed 56 starts, and then 32 changes to the lowest. Some were set aside, as one of the slab's atoms left its site (3 starts). Another learned potential relaxed the lowest again. DFT relaxed 4 of the proposed structures.", "reaction": "0.5 H2(g) → H*", "its_energy_eV": {"covered": {"rev-vdW-DF2": -0.36, "r²SCAN+rVV10": -0.61, "optB88-vdW": -0.23, "RPBE": -0.3, "range": "0.38 eV, 101% of their mean size (0.38 eV without RPBE)", "signs": "agree"}, "clean": {"rev-vdW-DF2": -0.52, "r²SCAN+rVV10": -0.62, "optB88-vdW": -0.54, "RPBE": -0.47}}, "rise_from_the_clean_face_eV": {"rev-vdW-DF2": 0.16, "r²SCAN+rVV10": 0.02, "optB88-vdW": 0.3, "RPBE": 0.18, "range": "0.28 eV, 170% of their mean size (0.28 eV without RPBE)", "signs": "too near zero to tell"}, "in_rev-vdW-DF2": {"bonded": "H to 1 Mo and 1 Si", "bonded_on_the_clean_face": "H to 1 Si", "bonds_to_the_slab_Å": {"H1–Mo(s)": [1.78], "H1–Si(s)": [1.79]}, "bader_charge_e": -0.39, "work_function_eV": {"the_layer_alone": 5.82, "with_it": 5.87}, "wavenumbers_cm-1": "652 829 1680", "to_the_nearest_spectators_Å": ["H1–O(l) 2.48", "H1–O(l) 2.51", "H1–O(l) 2.75"], "structure_Å": "H1 0.00 0.00 -0.42; Mo(s) -0.81 0.74 -1.82; Si(s) 1.57 0.72 -0.90; O(l) 1.50 1.79 0.40; O(l) 2.42 -0.66 -0.31; O(l) -0.94 2.58 -0.17"}, "notes_on_the_results": {"doubts": ["H*, with the layer, moves an atom of the slab by about 1.48 Å, so it doesn't simply lie on the face as that was cut."]}, "run_times": ["a search for a fragment's layers with the learned potential PET-MAD (105 atoms): 2,355 s on 16 vCPUs (AMD EPYC).", "anneals by molecular dynamics, and relaxations with a learned potential, and not DFT (99 atoms): 109 s on one shared H100.", "relaxations with a learned potential, and not DFT, 2 runs (99 to 100 atoms): 1 to 2 s each on one shared H100.", "rev-vdW-DF2 relaxation of a slab in our DFT code, 9 runs (99 to 100 atoms): 56 to 287 s each on 16 vCPUs (AMD EPYC, Intel Xeon).", "rev-vdW-DF2 single point on a slab in our DFT code, with a search for lower electronic states, 4 runs (99 to 100 atoms): 75 to 402 s each on 16 vCPUs (AMD EPYC, Intel Xeon).", "a search for a fragment's poses with the learned potential PET-MAD (85 atoms): 53 s on 16 vCPUs (AMD EPYC).", "a search for a fragment's poses among spectators with the learned potential PET-MAD (100 atoms): 438 s on 16 vCPUs (AMD EPYC).", "r²SCAN+rVV10 single point on a slab in our DFT code, with a search for lower electronic states, 2 runs (99 to 100 atoms): 102 to 121 s each on 16 vCPUs (AMD EPYC).", "optB88-vdW single point on a slab in our DFT code, with a search for lower electronic states, 2 runs (99 to 100 atoms): 34 to 69 s each on 16 vCPUs (AMD EPYC).", "RPBE single point on a slab in our DFT code, with a search for lower electronic states, 2 runs (99 to 100 atoms): 31 to 48 s each on 16 vCPUs (AMD EPYC, Intel Xeon).", "rev-vdW-DF2 force constants of an adsorbate by finite differences in our DFT code (100 atoms): 69 s on 16 vCPUs (AMD EPYC)."]}